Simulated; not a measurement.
{"formula": "BaAl2Si2O8", "space_group": "P-3m1", "property": "orbital make-up of the electronic states", "method": {"name": "r²SCAN, with Löwdin's projections of the states", "program": "our DFT code", "known_error": "In our tests on 61 crystals, our DFT code and VASP agreed within 0.05 eV on a centre and 1 point on a share nine times in ten, but another choice of orbitals often changes a share by 10 to 60% of itself, and typically moves a centre by 0.1 eV, or by 0.3 for an early metal's d and 0.7 for a metal's p."}, "notes": ["Our DFT code projects the states on free atoms' orbitals, made orthogonal by Löwdin's method, and our own script averages over energy, so counts and shares are approximate.", "A shell's centre is the mean energy of the middle 80% of its filled states, over all its element's atoms, and its marks are the means around their 10% and 90% points. Its count includes its share of the bonds, so a formally empty shell has one too.", "What a shell has below the lowest energy that is counted, as in the 2s bands of N, O and F, is left out, so its count can be short.", "Energies are from the valence-band top, and states are counted down to −12 eV, or −17 for Ba 5p. A shell may have gaps between its marks, so its centre is a mean and needn't be a level. Weight in a distant band can pull a mark far out, and the centre too.", "The shares of the highest filled and the lowest empty state are means over any states that are degenerate with them. Those within 0.3 eV can differ, since a flatter band nearby can outweigh that state.", "The empty d shell of Ba is projected on for the shares, and not for the counts.", "The d shell of Ba is wide enough to take in part of the neighbours' states, so its weight in the filled states can be too high.", "These states are calculated without spin–orbit coupling, which would split Ba 5p.", "The remaining notes are on the crystal's structure and ground state.", "The gap in r²SCAN is typically 20 to 30% too narrow, by our tests."], "caution": "Some of these results are doubtful; see the notes after them.", "values": {"filled_shells": {"Ba 5p": {"electrons_per_atom": 6.0, "centre_eV": -10.87, "lower_mark_eV": -11.0, "upper_mark_eV": -10.8}, "Al 3p": {"electrons_per_atom": 0.7, "centre_eV": -3.46, "lower_mark_eV": -5.8, "upper_mark_eV": -1.3}, "Si 3p": {"electrons_per_atom": 0.9, "centre_eV": -3.89, "lower_mark_eV": -5.3, "upper_mark_eV": -1.9}, "O 2p": {"electrons_per_atom": 5.2, "centre_eV": -2.31, "lower_mark_eV": -5.4, "upper_mark_eV": -0.5}}, "shares_within_0.3_eV_of_the_valence_band_top_percent": {"O 2p": 98, "the rest": 1}, "shares_within_0.3_eV_of_the_conduction_band_bottom_percent": {"Ba 5d": 23, "O 2p": 4, "Al 3p": 4, "Si 3p": 1, "the rest": 67}, "shares_of_the_highest_filled_state_percent": {"O 2p": 99, "the rest": 1}, "shares_of_the_lowest_empty_state_percent": {"Ba 5d": 20, "Al 3p": 2, "O 2p": 2, "Si 3p": 1, "the rest": 74}}, "structure": {"cell": {"a": 5.373, "c": 7.719}, "sites": [["Ba", "1a", 0, 0, 0], ["Al", "2d", "1/3", "2/3", 0.2926], ["Si", "2d", "1/3", "2/3", 0.7196], ["O", "2d", "1/3", "2/3", 0.5136], ["O", "6i", 0.4951, 0.5049, 0.7992]], "relaxed_in": "r²SCAN", "starting_structure": "a calculated one from the Materials Project"}, "ground_state": {"method": "r²SCAN", "program": "our DFT code", "energy_above_hull_meV_per_atom": 19, "magnetic_order": "none"}, "notes_on_the_results": {"notes": ["The highest energy at which Ba 5p holds most of the states is −10.72 eV, and the next band begins 3.10 eV above that.", "The rest of the states lies in shells that aren't named, such as most elements' outer s, or in no orbital, as between the atoms. At the conduction-band bottom it is so large that the named shells are a poor description. Most metals' empty p shells aren't projected on, so their neighbours' counts and shares take in part of that weight.", "The remaining notes are on the crystal's structure and ground state.", "The crystal lies 19 meV per atom above another structure of this formula, a measured one (COD 9010021) in space group P2_1/c."]}, "run_times": {"this_property": ["Our DFT code, r²SCAN single point with density of states, 2 runs (13 atoms, 144 k-points, 1,008-point k-mesh for the density of states): 9 to 10 s each on 16 vCPUs (AMD EPYC).", "Of these, the runs added for the analysis of the shells (methods run: r²SCAN) used 2.4 vCPU-minutes.", "Of these, the runs added for the analysis of the band edges (methods run: r²SCAN) used 2.7 vCPU-minutes.", "A calculation may also rest on runs that weren't added for it."]}}